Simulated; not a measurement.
{"formula": "Sc2TiSnC", "space_group": "P4/mmm", "property": "orbital make-up of the electronic states", "method": {"name": "r²SCAN, with Löwdin's projections of the states", "program": "our DFT code", "known_error": "In our tests on 61 crystals, our DFT code and VASP agreed within 0.05 eV on a centre and 1 point on a share nine times in ten, but another choice of orbitals often changes a share by 10 to 60% of itself, and typically moves a centre by 0.1 eV, or by 0.3 for an early metal's d and 0.7 for a metal's p."}, "notes": ["Our DFT code projects the states on free atoms' orbitals, made orthogonal by Löwdin's method, and our own script averages over energy, so counts and shares are approximate.", "A shell's centre is the mean energy of the middle 80% of its filled states, over all its element's atoms, and its marks are the means around their 10% and 90% points. Its count includes its share of the bonds, so a formally empty shell has one too.", "Energies are from the Fermi level, and states are counted down to −17 eV. A shell may have gaps between its marks, so its centre is a mean and needn't be a level. Weight in a distant band can pull a mark far out, and the centre too.", "Densities of states are of both spins, and are converged to about 5%, except beside narrow peaks and in dips. Those at the Fermi level are averaged over about 0.1 eV, so beside a steep edge they take in its tail.", "The rest of the states lies in shells that aren't named, such as most elements' outer s, or in no orbital, as between the atoms. Most metals' empty p shells aren't projected on, so their neighbours' counts and shares take in part of that weight.", "The d shell of Sc is wide enough to take in part of the neighbours' states, so its weight in the filled states and at the Fermi level can be too high.", "These states are calculated without spin–orbit coupling, which would split Sn 5p.", "The remaining notes are on the crystal's structure and ground state.", "r²SCAN can give a metal moments that are too large, or that the real one lacks, and can choose the wrong order."], "structure": {"cell": {"a": 4.525, "c": 4.257}, "sites": [["Sc", "2e", 0, 0.5, 0.5], ["Ti", "1a", 0, 0, 0], ["Sn", "1c", 0.5, 0.5, 0], ["C", "1b", 0, 0, 0.5]], "relaxed_in": "r²SCAN", "starting_structure": "a calculated one from the Alexandria database"}, "values": {"filled_shells": {"Sc 3d": {"electrons_per_atom": 1.9, "centre_eV": -2.54, "lower_mark_eV": null, "upper_mark_eV": -0.4}, "Ti 3d": {"electrons_per_atom": 2.8, "centre_eV": -1.99, "lower_mark_eV": -5.4, "upper_mark_eV": -0.3}, "Sn 5s": {"electrons_per_atom": 1.4, "centre_eV": -8.26, "lower_mark_eV": -8.7, "upper_mark_eV": -6.8}, "Sn 5p": {"electrons_per_atom": 3.3, "centre_eV": -2.91, "lower_mark_eV": -4.6, "upper_mark_eV": -1.9}, "C 2p": {"electrons_per_atom": 3.5, "centre_eV": -3.25, "lower_mark_eV": -4.7, "upper_mark_eV": -2.2}}, "states_at_the_fermi_level_per_eV_per_atom": 0.5, "mean_states_per_eV_per_atom_in_ranges_from_the_fermi_level": {"−1.5 to 0 eV": 0.3, "−0.3 to 0 eV": 0.38, "0 to 0.3 eV": 0.67, "0 to 1.5 eV": 0.9}, "shares_at_the_fermi_level_percent": {"Sc 3d": 50, "Ti 3d": 38, "C 2p": 2, "Sn 5p": 2, "the rest": 6}, "states_at_the_fermi_level_per_eV_per_atom_of_its_element": {"Sc 3d": 0.63, "Ti 3d": 0.96, "Sn 5s": 0.007, "Sn 5p": 0.053, "C 2p": 0.059}}, "ground_state": {"method": "r²SCAN", "program": "our DFT code", "energy_above_hull_meV_per_atom": 58, "magnetic_order": "antiferromagnetic"}, "notes_on_the_results": {"notes": ["Part of Sc 3d lies far down, among the s bands, which pull its lower mark down to −6.9 eV, so that isn't given as a value.", "Within 1.5 eV of the Fermi level the density of states, per eV and atom and averaged over about 0.1 eV, is highest (1.49) at +1.10 eV. Within 1.5 eV of the Fermi level it is lowest (0.081) at −1.20 eV."]}, "run_times": {"this_property": ["Our DFT code, r²SCAN single point with density of states (10 atoms, 288 k-points, 1,936-point k-mesh for the density of states, spin-polarised): 27 s on 16 vCPUs (AMD EPYC)."]}}